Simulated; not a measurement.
{"step": "MoO2Br2* → MoOBr2* + O*", "covered_by": "Si*, 6 in the cell, or 5.4 a nm²", "face": "Mo(321)", "about": "Part of a network of reactions for the thermal atomic layer deposition of Mo on itself. The slab was cut from the crystal at rev-vdW-DF2's lattice (a = 3.149 Å), and is 8.2 Å thick, with its lowest 45% of atoms held. It has narrow (110) terraces, between close-packed steps. In rev-vdW-DF2's tests of this slab with Cl, CO and an adatom, a finer k-mesh than the energies' moved an energy of adsorption by up to 0.02 eV (0.9%), a wider cell (where the site was the same) by 0.010 eV (0.5%), and more held layers by 0.007 eV (0.4%), where the percentages are of those energies' mean size.", "method": "Plane-wave PAW DFT in our DFT code. rev-vdW-DF2 made the structures and vibrations, from starts that learned potentials proposed, and r²SCAN+rVV10, optB88-vdW and RPBE are single points on those structures. optB88-vdW is close kin to rev-vdW-DF2, so their agreement shows little. RPBE has no dispersion, so it binds large fragments too weakly, to the slab and to each other. A star marks what is adsorbed. Energies are electronic, with no zero-point energy unless they say so. PET-MAD ran with D3 dispersion. The slab is Mo66, with its lowest 30 atoms held, in a cell of 1.11 nm² by 25 Å, with a dipole correction. Its k-mesh is 2×2 shifted for structures and 3×3 for energies, which are extrapolated from a Gaussian smearing of 0.2 eV. Each energy had a search for lower electronic states. rev-vdW-DF2's also tested for a magnet, and the other methods have spin only where it found one. In a bond or a structure the slab's atoms are marked (s) and the layer's (l), and z is from the slab's highest atom under the layer alone. Atoms count as bonded within 1.22 times the sum of their covalent radii plus 0.1 Å, and hollows of different stacking aren't told apart. Wavenumbers are with the slab held still, so by the reduced mass the stretch of a bond to one of its atoms is too low, by up to about half where that atom is much the lighter. The layer is held still too, so the stretch of a heavy atom's bond to one of its light atoms can be several times too low. The layer serves as the surface. Its atoms stay near their places in the lowest arrangement found in which all touch the slab, and none of the slab's moves by over about 1.8 Å. Each energy is taken against that layer alone. Whatever the equation names is added to the whole layer. Whether such a layer would form, or last at a process's temperature, isn't tested here. Each reactant and product is at its lowest found, in a cell of its own with the whole layer.", "the_layer_alone_in_rev-vdW-DF2": {"copies_by_their_bonds": {"Si to 6 Mo": 6}, "contacts_of_bonding_length_between_copies": {"Si–Si": 6}}, "search": "The learned potential PET-MAD began 18 scans and 40 guesses with the bonds half made, and refined the lowest. DFT tried 2 of its lowest paths, and a lower one may exist. Moves between sites are taken to be faster than the step.", "known_errors": ["Against 15 barriers of small molecules on Ru, Rh, Ir and NiAl, derived from measurements (three are those of functionals that match molecular beams, one of them RPBE), the mean absolute error was 0.41 eV (46% of the mean size) in rev-vdW-DF2, 0.50 (55%) in r²SCAN+rVV10, 0.35 (39%) in optB88-vdW and 0.16 (18%) in RPBE. On average rev-vdW-DF2 put the 7 from the gas 0.56 eV (77%) too low, the 5 splittings on the surface 0.29 eV (31%) too low and the 3 recombinations 0.28 eV (22%) too high. In rev-vdW-DF2, 29 differences between them of over 0.2 eV (0.87 on average) were 58% off, and 86% had the right sign. So rev-vdW-DF2 missed our pass mark (0.2 eV and 25%, with differences under 50% off and 85% right in sign). RPBE met it. Trends between faces are barely tested. No measured case had a halogen, a precursor or a large ligand, or was on Mo or a silicide.", "In all 26 whole reactions that were checked against tabulated enthalpies (of metal halides, carbonyls and RuO₄), all four methods put the way from the gaseous precursor to the film too far uphill, by a mean 1.6 to 1.9 eV a molecule (47% to 57% of the mean size). Their spread doesn't show this error, and how it's shared among the steps is unknown.", "That check is of clean faces. Among spectators only two values were checked, water's binding among O on Ru and CO's barrier to burning among O on Rh (with 0.44 of a layer, against the measured 0.5), and the mean absolute error was 0.18 eV (20% of the mean size) in rev-vdW-DF2, 0.33 (37%) in r²SCAN+rVV10, 0.18 (21%) in optB88-vdW and 0.27 (30%) in RPBE. These are too few for a pass.", "A lower arrangement may exist. A fragment that is no step's reactant has seldom had such a start.", "Of 161 random states and tops on covered faces, a search twice as long from another seed found one lower by over 0.1 eV for 29 (18%), by 1.12 eV at most, and only a higher one for 25. It found one for 1 of the 2 that had none.", "In 14 random cases with no spin in the narrower cells, VASP's r²SCAN+rVV10 gave the saddles' heights over their two ends within 0.008 eV of this program's on average (1.0% of their mean size), and 0.04 eV at worst."], "outcome": "The top is a saddle that was converged on DFT's forces, with a negative curvature along its mode. DFT relaxations from its two sides gave the structures before and after it. Those could stop at 0.05 eV/Å, so either may be a shelf and no true minimum.", "top_above_the_reactants_eV": {"covered": {"rev-vdW-DF2": 0.35, "r²SCAN+rVV10": 0.43, "optB88-vdW": 0.34, "RPBE": 0.39, "range": "0.09 eV, 24% of their mean size (0.09 eV without RPBE)"}, "clean": {"rev-vdW-DF2": 0.21, "r²SCAN+rVV10": 0.19, "optB88-vdW": 0.22, "RPBE": 0.22}}, "top_above_the_free_molecule_eV": {"covered": {"rev-vdW-DF2": -3.71, "r²SCAN+rVV10": -4.11, "optB88-vdW": -3.69, "RPBE": -1.57, "range": "2.54 eV, 78% of their mean size (0.42 eV without RPBE)", "signs": "agree"}, "clean": {"rev-vdW-DF2": -6.25, "r²SCAN+rVV10": -6.97, "optB88-vdW": -6.16, "RPBE": -4.19}}, "rise_of_the_top_from_the_clean_face_eV": {"rev-vdW-DF2": 2.55, "r²SCAN+rVV10": 2.86, "optB88-vdW": 2.47, "RPBE": 2.62, "range": "0.39 eV, 15% of their mean size (0.39 eV without RPBE)", "signs": "agree"}, "rates": {"about": "By transition-state theory, at kT/h over the highest in free energy of the top and the two sides, with no tunnelling, diffusion or count of equivalent paths. Where two fragments meet, a constant is per site, and is to be multiplied by both coverages. The adsorbate's atoms vibrate harmonically on a rigid slab, with imaginary modes and those under 50 cm⁻¹ raised to that, which understates the entropy of what is loosely bound. They leave out the layer's own vibrations and the entropy of its arrangements. The products apart have no energy here, so no rise to them is counted.", "°C": [200, 300, 400], "forward": {"rev-vdW-DF2_zero_point_change_to_the_top_eV": -0.01, "rev-vdW-DF2_prefactor_over_the_top_at_300_°C_per_s": "5.1e+12", "log10_rate_constant_per_s": {"rev-vdW-DF2": [9.1, 9.7, 10.2], "r²SCAN+rVV10": [8.3, 9.1, 9.6], "optB88-vdW": [9.2, 9.8, 10.3], "RPBE": [8.7, 9.4, 9.9], "range": [0.9, 0.7, 0.7], "range_without_RPBE": [0.9, 0.7, 0.7]}}, "from_the_gas": {"about": "Of an ideal gas that is trapped at every collision, and then either leaves or takes this step, on 15 sites a nm².", "collisions_per_site_and_s_at_10_Pa": [4800.0, 4300.0, 4000.0], "log10_chance_per_collision": {"rev-vdW-DF2": [0.0, 0.0, 0.0], "r²SCAN+rVV10": [0.0, 0.0, 0.0], "optB88-vdW": [0.0, 0.0, 0.0], "RPBE": [0.0, 0.0, 0.0], "range": [0.0, 0.0, 0.0], "range_without_RPBE": [0.0, 0.0, 0.0]}}}, "in_rev-vdW-DF2": {"apart": {"MoO2Br2*": "Mo to 4 Mo and 1 Si; Br to 1 Mo; Br to 2 Mo; O to 2 Mo and 1 Si; O to 1 Si"}, "along_the_path": {"before": {"eV_against_the_top_on_the_structures_mesh": -0.08, "parting_Mo1–O5_Å": 2.16, "bonded": "Mo to 4 Mo and 1 Si; Br to 2 Mo; Br to 1 Mo; O to 1 Mo and 1 Si; O to 2 Si"}, "top": {"eV_against_the_top_on_the_structures_mesh": 0.0, "parting_Mo1–O5_Å": 2.59, "bonded": "Mo to 4 Mo and 1 Si; Br to 2 Mo; Br to 1 Mo; O to 1 Mo and 1 Si; O to 2 Si"}, "after": {"eV_against_the_top_on_the_structures_mesh": -0.17, "parting_Mo1–O5_Å": 3.37, "bonded": "Mo to 4 Mo and 2 Si; Br to 2 Mo; Br to 1 Mo; O to 1 Mo and 1 Si; O to 1 Mo and 2 Si"}}, "at_the_top": {"bonds_to_the_slab_Å": {"Mo1–Mo(s)": [2.47, 2.54, 2.98, 2.99], "Mo1–Si(l)": [2.96], "Br2–Mo(s)": [2.69, 2.76], "Br3–Mo(s)": [2.68], "O4–Si(l)": [1.71], "O4–Mo(s)": [2.22], "O5–Si(l)": [1.73, 1.77]}, "own_bonds_Å": {"Mo1–Br2": 2.88, "Mo1–Br3": 2.55, "Mo1–O4": 2.01}, "bader_charge_e": -3.13, "bader_charges_e": {"Mo1": 0.81, "Br2": -0.48, "Br3": -0.49, "O4": -1.37, "O5": -1.6}, "work_function_eV": {"the_layer_alone": 4.76, "with_it": 4.87}, "wavenumbers_cm-1": "61i 53 67 83 88 115 129 145 185 229 312 453 499 536 587", "structure_Å": "Mo1 0.00 0.00 1.49; Br2 2.69 -0.47 2.40; Br3 -0.66 2.17 2.67; O4 0.18 -2.00 1.36; O5 -2.20 -1.29 1.96; Mo(s) -0.97 0.22 -0.78; Mo(s) 0.99 -1.77 -0.70; Mo(s) 0.03 2.65 0.12; Mo(s) 1.99 0.79 0.13; Si(l) -1.40 -2.56 1.02; Mo(s) 4.07 -1.10 0.10; Si(l) -3.07 -0.51 0.70"}}, "doubts": ["Some of these results are doubtful; see the notes after them."], "notes_on_the_results": {"doubts": ["On PET-MAD 41 of 112 starts of MoO2Br2* broke up, so it may split as it lands. Its state is only the lowest that stayed whole.", "In rev-vdW-DF2 1 of 5 starts of MoO2Br2* on the clean face didn't stay as they were. The lowest of those became MoO2Br* + Br*, 0.12 eV below the given state, which may be short-lived.", "On PET-MAD 83 of 112 starts of MoO2Br2* on the clean face broke up, so it may split as it lands. Its state is only the lowest that stayed whole."]}, "run_times": ["a search for a fragment's layers with the learned potential PET-MAD (92 atoms): 1,812 s on 16 vCPUs (AMD EPYC).", "anneals by molecular dynamics, and relaxations with a learned potential, and not DFT (72 atoms): 118 s on one shared H100.", "relaxations with a learned potential, and not DFT (72 atoms): 1 s on one shared H100.", "rev-vdW-DF2 relaxation of a slab in our DFT code, 3 runs (72 atoms): 57 to 80 s each on 16 vCPUs (AMD EPYC, Intel Xeon).", "rev-vdW-DF2 single point on a slab in our DFT code, with a search for lower electronic states, 3 runs (72 to 77 atoms): 23 to 434 s each on 16 vCPUs (AMD EPYC).", "a search for a fragment's poses with the learned potential PET-MAD (77 atoms): 706 s on 16 vCPUs (Intel Xeon).", "a search for a step's saddles with the learned potential PET-MAD (77 atoms): 307 s on 16 vCPUs (AMD EPYC).", "rev-vdW-DF2 search for a saddle and its ends in our DFT code, with the learned potential PET-MAD choosing the steps (77 atoms): 2,004 s on 16 vCPUs (Intel Xeon).", "r²SCAN+rVV10 single point on a slab in our DFT code, with a search for lower electronic states, 2 runs (72 to 77 atoms): 201 to 394 s each on 16 vCPUs (AMD EPYC, Intel Xeon).", "optB88-vdW single point on a slab in our DFT code, with a search for lower electronic states, 2 runs (72 to 77 atoms): 59 to 82 s each on 16 vCPUs (AMD EPYC, Intel Xeon).", "RPBE single point on a slab in our DFT code, with a search for lower electronic states, 2 runs (72 to 77 atoms): 57 to 63 s each on 16 vCPUs (AMD EPYC, Intel Xeon).", "rev-vdW-DF2 force constants of an adsorbate by finite differences in our DFT code (77 atoms): 430 s on 16 vCPUs (Intel Xeon)."]}